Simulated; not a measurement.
{"formula": "Cu2MgIn2S5", "space_group": "Cm", "property": "surface energy and band edges", "of": {"face": "(2 0 1)", "terminations": ["S, with Cu at 0.16 Å beneath it as cut", "InS, with Cu at 0.84 Å beneath it as cut"]}, "method": {"name": "r²SCAN on a slab", "program": "dft"}, "notes": ["The cut breaks 5.9 Cu–S (2.31 to 2.35 Å) and 3.9 In–S (2.46 to 2.52 Å) bonds per nm², for the two new faces together.", "The slab's two sides differ, so its energy and stress are their means, and any pair of numbers is in the order of the terminations.", "The slab is bare and stoichiometric. A learned potential (PET-OMat) chose its cut.", "The remaining notes are on the crystal's structure and ground state.", "r²SCAN puts Cu's and Ag's filled d levels too high, so such a compound's gap is typically 0.6 to 1.1 eV too narrow, and can close."], "caution": "Some of these results are doubtful; see the notes after them.", "structure": {"cell": {"a": 20.493, "b": 3.955, "c": 5.513, "beta": 105.53}, "sites": [["Cu", "2a", 0, 0, 0], ["Cu", "2a", 0.1956, 0, 0.1993], ["Mg", "2a", 0.4039, 0, 0.4137], ["In", "2a", 0.596, 0, 0.6058], ["In", "2a", 0.7974, 0, 0.8161], ["S", "2a", 0.0983, 0, 0.3319], ["S", "2a", 0.2946, 0, 0.5332], ["S", "2a", 0.4984, 0, 0.7833], ["S", "2a", 0.6975, 0, 0.9841], ["S", "2a", 0.904, 0, 0.1547]], "relaxed_in": "r²SCAN", "starting_structure": "a calculated one, made by putting other elements into a structure from the Materials Project or the Crystallography Open Database and relaxing it with the learned potential PET-OMat", "slab": {"atoms": 50, "thickness_A": 21.1, "surface_cell": {"a": 3.95, "b": 13.02, "gamma": 81.3}}}, "values": {"mean_surface_energy_J_per_m2": null, "ionisation_energy_eV": null, "electron_affinity_eV": null}, "ground_state": {"method": "r²SCAN", "program": "dft", "energy_above_hull_meV_per_atom": 23, "magnetic_order": "none"}, "notes_on_the_results": {"notes": ["As cut, the slab seems to have an electric field inside, from a polar cut or from charge that passes between its sides, and it wasn't relaxed. Another termination of this face needn't have one. Such a field tilts a slab's levels, and makes its energy depend on its thickness. So its figures are unreliable, and none is given as a value."], "on_the_method": {"known_error": "None applies, since it gives no value."}}, "run_times": {"this_property": ["The learned potential PET-OMat, first guess at the structure, which DFT may not use (10 atoms): 9 s on 4 vCPUs (Intel Xeon).", "The learned potential PET-OMat, screening and relaxations of candidate slabs, 5 runs (at most 128 atoms): from 34 s (1 face) to 6.3 min (15 faces) on 16 vCPUs, summing to 11 min.", "r²SCAN single point, 26 runs: from 10 s (20 atoms, 84 k-points) to 5.5 min (80 atoms, 42 k-points, cell with vacuum) on 16 vCPUs, summing to 50 min.", "r²SCAN single point, 2 runs (10 atoms, 192 k-points): 22 to 30 s each on 4 vCPUs (AMD EPYC).", "r²SCAN single point, 2 runs: 42 s (10 atoms, 162 k-points) and 2.1 min (60 atoms, 9 k-points, cell with vacuum) on 4 vCPUs.", "r²SCAN single point, 2 runs: 12 s (20 atoms, 84 k-points) and 43 s (10 atoms, 980 k-points) on 16 vCPUs (AMD EPYC).", "r²SCAN relaxation in a fixed cell (60 atoms, 6 k-points, cell with vacuum, 5 steps): 60 s on 16 vCPUs (AMD EPYC).", "r²SCAN relaxation in a fixed cell, 4 runs (cell with vacuum): from 85 s (60 atoms, 20 k-points, 5 steps) to 3.9 min (80 atoms, 20 k-points, 8 steps) on 16 vCPUs, summing to 9.8 min.", "r²SCAN single point with band energies, 2 runs (cell with vacuum): 2.0 min (90 atoms, 9 k-points, bands at 14 k-points) and 5.0 min (80 atoms, 42 k-points, bands at 17 k-points) on 16 vCPUs (AMD EPYC).", "r²SCAN single point with band energies, 2 runs (10 atoms, 100 k-points, bands at 1 k-point): 11 to 16 s each on 4 vCPUs.", "HSE06 single point, 3 runs: from 26 s (10 atoms, 100 k-points) to 5.5 min (60 atoms, 4 k-points, cell with vacuum) on 16 vCPUs, summing to 10 min.", "Together these used 24 vCPU-hours.", "These runs were for 8 cuts of its faces together."]}}